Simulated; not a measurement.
{"formula": "ScPd15Cu4", "space_group": "P4/mmm", "property": "relaxed structure and formation energy", "method": {"name": "r²SCAN", "program": "dft", "known_error": "On alloys and other crystals with few anions or none in our tests, it missed measured formation enthalpies by 0.05 eV per atom and volumes by 1.5% on average. Its competing phases and elements may have used any of our builds. Put on one zero, their energies agreed within 0.13 meV per atom in nine of ten, but about one magnetic run in fifty ended in another state."}, "notes": ["A learned potential took the relaxation's first steps, and DFT finished it. No distortion of lower symmetry was looked for, except any that an order of spins or orbitals brings, so the crystal may be unstable against one.", "The hull is built from a list of measured and predicted phases of these elements, in the same method. Most of those were relaxed by a learned potential and then loosely by DFT, which in a few left the potential's cell as it was.", "In our tests the cohesive energies of 22 transition metals missed by 0.4 eV per atom on average, and a compound carries its elements' errors in proportion.", "The states at the Fermi level are averaged over about 0.1 eV.", "A label such as Pd1 counts that element's sites, in the structure's order.", "The formation energy is relative to hcp Sc (ferromagnetic in r²SCAN, unlike the real metal; the moments lower that metal by about 40 meV per Sc atom), fcc Pd (ferromagnetic in r²SCAN, unlike the real metal; the moments lower that metal by about 10 meV per Pd atom) and fcc Cu.", "Our list of phases has no other structure of this formula, so none was compared."], "values": {"formation_energy_eV_per_atom": -0.22, "energy_above_hull_meV_per_atom": 18, "cohesive_energy_eV_per_atom": 4.28, "band_gap_eV": 0.0, "states_at_fermi_level_per_eV_per_atom": 0.95, "unenhanced_sommerfeld_coefficient_mJ_per_K2_per_mol_of_atoms": 2.24, "density_g_per_cm3": 10.89, "volume_Å3_per_atom": 14.45, "magnetic_order": "none", "dimensions_of_bonding": 3, "is_polar": false, "nearest_neighbours_Å": {"Pd–Cu": 2.7, "Pd–Pd": 2.7, "Sc–Pd": 2.74}, "neighbours": {"Sc": "12 Pd (4 at 2.74 and 8 at 2.81 Å) [cuboctahedron]", "Pd1": "4 Sc at 2.74 Å and 8 Pd at 2.81 Å [cuboctahedron]", "Pd2, Pd3 and Pd4": "8 Pd at 2.70 to 2.74 Å and 4 Cu at 2.71 to 2.74 Å [cuboctahedron]", "Pd5": "8 Pd (2 at 2.72, 4 at 2.74 and 2 at 2.81 Å), 2 Cu at 2.74 Å and 2 Sc at 2.81 Å [cuboctahedron]", "Pd6": "4 Cu at 2.70 Å and 8 Pd (2 at 2.71, 2 at 2.72 and 4 at 2.74 Å) [cuboctahedron]", "Cu1 and Cu2": "12 Pd at 2.70 to 2.74 Å [cuboctahedron]"}, "shortest_distances_of_other_pairs_Å": {"Cu–Cu": 3.77, "Sc–Sc": 3.87, "Sc–Cu": 3.97}, "lowest_mixture_of_other_formulas": [{"formula": "ScPd8", "space_group": "I4/mmm", "share_of_atoms": 0.45, "formation_energy_eV_per_atom": -0.417, "structure_is_from": "Alexandria"}, {"formula": "PdCu", "space_group": "Pm-3m", "share_of_atoms": 0.4, "formation_energy_eV_per_atom": -0.124, "structure_is_from": "the Materials Project"}, {"formula": "Pd", "share_of_atoms": 0.15}], "energy_above_that_mixture_meV_per_atom": 18}, "structure": {"cell": {"a": 3.872, "c": 19.276}, "sites": [["Sc", "1a", 0, 0, 0], ["Pd", "1c", 0.5, 0.5, 0], ["Pd", "2e", 0, 0.5, 0.5], ["Pd", "2h", 0.5, 0.5, 0.2046], ["Pd", "2h", 0.5, 0.5, 0.4022], ["Pd", "4i", 0, 0.5, 0.1056], ["Pd", "4i", 0, 0.5, 0.3038], ["Cu", "2g", 0, 0, 0.2059], ["Cu", "2g", 0, 0, 0.4015]], "relaxed_in": "r²SCAN", "before_relaxation": {"source": "a calculated one from the Alexandria database", "space_group": "P4/mmm", "cell": {"a": 3.911, "c": 19.583}, "sites": [["Sc", "1a", 0, 0, 0], ["Pd", "1c", 0.5, 0.5, 0], ["Pd", "2e", 0, 0.5, 0.5], ["Pd", "2h", 0.5, 0.5, 0.2042], ["Pd", "2h", 0.5, 0.5, 0.4019], ["Pd", "4i", 0, 0.5, 0.1052], ["Pd", "4i", 0, 0.5, 0.3034], ["Cu", "2g", 0, 0, 0.2052], ["Cu", "2g", 0, 0, 0.4012]]}}, "notes_on_the_results": {"notes": ["The relaxed crystal is itself among the listed phases, one from Alexandria.", "No lower state came from starting with parallel or opposed spins. The first, coarse run had moments, which died in the relaxation."]}, "run_times": {"relaxation_and_ground_state": ["The learned potential PET-MAD, first guess at the structure, which DFT may not use (20 atoms): 13 s on 4 vCPUs (AMD EPYC).", "r²SCAN single point, 22 runs (20 atoms): from 23 s (128 k-points, light settings) to 3.4 min (128 k-points, spin-polarised, light settings) on 4 vCPUs, summing to 22 min.", "r²SCAN single point (20 atoms, 128 k-points, spin-polarised, light settings): 29 s on 16 vCPUs (Intel Xeon).", "r²SCAN relaxation, 2 runs (20 atoms, 4 steps): 5 s (864 k-points) and 7 s (128 k-points, spin-polarised) on one H100 GPU.", "r²SCAN relaxation (20 atoms, 128 k-points, spin-polarised, 4 steps): 3.0 min on 4 vCPUs (Intel Xeon Platinum 8259CL).", "r²SCAN single point with band energies (20 atoms, 144 k-points, bands at 111 k-points): 1.8 min on 4 vCPUs (Intel Xeon 6975P-C).", "Together these used 1.9 vCPU-hours and 11 s of an H100."]}}